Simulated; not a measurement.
{"material": "amorphous As₃₉Ge₃₀Se₃₁", "nominal_atomic_percent": {"As": 39.0, "Ge": 30.0, "Se": 31.0}, "how_its_cells_were_made": "A learned potential (a NEP) cooled 6 melts of about 100 atoms (starting temperature 1200 K) at 0.7 K/ps, under 0.3 GPa, and another, PET-MAD, annealed them. VASP, in r²SCAN+rVV10 without spin, then relaxed each glass's atoms and volume at 0 K. The melts were cooled under a load, which was chosen to bring six trial glasses near their measured densities. So fast a quench leaves more disorder than a real glass has, and the composition may really crystallise or unmix.", "cell": "Number 5 of 6. One cell's values scatter about the glass's.", "atoms_in_the_cell": {"As": 38, "Ge": 29, "Se": 30}, "structure": {"method": "A learned potential's quench, last relaxed in r²SCAN+rVV10 by our DFT code.", "cubic_cell_side_angstrom": 13.709, "positions_angstrom": {"As": [[2.62, 4.46, 11.3], [1.88, 2.71, 9.73], [9.9, 11.08, 5.39], [10.92, 4.95, 11.72], [6.18, 7.34, 7.15], [13.42, 6.31, 2.4], [10.63, 0.72, 5.23], [0.82, 12.08, 1.66], [2.5, 10.3, 1.9], [0.08, 11.12, 8.73], [1.2, 13.13, 9.5], [7.46, 10.65, 8.53], [10.08, 11.05, 11.87], [2.44, 3.8, 7.58], [2.26, 0.86, 12.68], [13.4, 10.36, 4.84], [5.89, 2.5, 8.61], [13.23, 9.52, 13.45], [11.81, 8.2, 2.29], [2.86, 10.31, 11.7], [11.46, 9.25, 5.98], [8.3, 8.01, 3.9], [1.03, 8.89, 3.35], [8.65, 12.98, 12.53], [8.23, 8.57, 7.47], [2.7, 1.61, 6.36], [10.71, 7.52, 4.42], [2.31, 2.93, 4.29], [0.89, 1.73, 2.72], [0.77, 3.42, 0.84], [13.22, 11.97, 13.26], [7.36, 6.17, 5.36], [3.47, 9.47, 6.88], [12.31, 4.36, 1.61], [4.8, 4.56, 7.86], [7.75, 9.81, 5.42], [1.29, 9.36, 10.01], [1.91, 8.96, 13.59]], "Ge": [[11.51, 4.21, 9.42], [2.64, 7.74, 8.58], [8.52, 12.5, 1.28], [13.2, 8.19, 11.35], [4.51, 5.52, 10.1], [11.69, 2.86, 3.78], [5.0, 7.84, 0.85], [13.47, 5.63, 11.88], [4.38, 2.37, 3.14], [4.37, 3.97, 1.25], [1.4, 10.82, 6.6], [9.03, 3.1, 11.6], [3.97, 1.38, 9.69], [2.36, 8.05, 5.22], [11.31, 1.75, 8.93], [13.48, 12.85, 4.01], [1.51, 12.36, 11.84], [5.25, 1.57, 6.41], [8.8, 0.19, 6.85], [9.49, 9.64, 0.17], [10.03, 6.73, 10.26], [7.0, 9.44, 0.37], [12.89, 6.09, 4.81], [5.41, 6.5, 3.98], [9.31, 2.25, 1.73], [2.34, 0.28, 1.38], [10.36, 1.1, 12.38], [4.52, 3.47, 12.54], [8.14, 10.0, 10.79]], "Se": [[7.82, 2.85, 13.71], [8.02, 7.63, 11.17], [9.84, 5.48, 8.23], [10.32, 7.43, 0.57], [11.4, 8.64, 9.84], [2.34, 5.2, 1.37], [3.31, 5.89, 4.92], [9.63, 11.69, 7.84], [6.64, 11.22, 1.94], [6.23, 4.87, 11.66], [6.52, 13.25, 6.29], [10.34, 11.07, 1.94], [12.16, 0.55, 10.86], [6.24, 10.59, 12.08], [8.25, 0.48, 2.92], [12.25, 0.6, 7.01], [4.65, 1.0, 12.12], [0.43, 7.27, 6.49], [6.14, 2.92, 4.63], [2.04, 12.52, 5.02], [12.66, 3.98, 5.71], [13.63, 5.31, 9.4], [4.53, 0.14, 2.26], [3.58, 12.83, 8.98], [4.52, 7.86, 10.19], [8.92, 1.59, 8.83], [9.5, 3.99, 3.3], [6.08, 5.62, 1.69], [5.03, 8.7, 3.22], [11.36, 1.29, 0.87]]}}, "density": {"method": "The volume that VASP's r²SCAN+rVV10 gave after the learned potential's quench.", "known_error": "It was about 4% under the measured density in 32 chalcogenide glasses and films.", "g_per_cm3": 4.72}, "thermal_conductivity": {"method": "Calculated by the harmonic theory of Allen and Feldman, in r²SCAN+rVV10 without spin, by our plane-wave PAW DFT code. That relaxed the cell's atoms again at its volume, to 0.003 eV/Å, and found its force constants by perturbation theory, at 300 eV and Γ. They were interpolated to 4×4×4 wavevectors, with the long-ranged forces of the Born charges. A mode's diffusivity sums its couplings to the others by the heat flux, and we gave that sum's delta function a Gaussian's standard deviation of 0.48 meV, which is four spacings of the lower half of the modes. The modes have Bose–Einstein statistics, and the structure is frozen at every temperature. Anharmonicity, the long free paths of sound waves, any electrons' heat and a film's interfaces are left out.", "known_error": "It usually reads low, and it failed its check on changes. For about 35 chalcogenide glasses and films at room temperature, it gave a median of about 0.75 of the measured value, and 0.6 to 1.15 for eight in ten. Most bulk selenides read about 0.7, as did Ge₂Sb₂Te₅, the best-measured film, while one laboratory's films and two Te-rich glasses mostly read high. It followed the changes among bulk Ge–Ga–Se glasses, but among like tellurides it did worse than assuming none. Other temperatures are unchecked, and many such glasses soften or crystallise below 600 K.", "at_300_k_w_per_m_k": 0.191, "along_x_y_and_z_at_300_k_w_per_m_k": [0.141, 0.211, 0.221], "by_temperature_w_per_m_k": {"100 K": 0.169, "150 K": 0.182, "200 K": 0.187, "250 K": 0.19, "300 K": 0.191, "400 K": 0.193, "500 K": 0.193, "600 K": 0.194}}, "dielectric_response": {"method": "Perturbation theory in r²SCAN+rVV10 by our DFT code, on one shifted k-point, with the ions' part from the harmonic modes at Γ. One soft mode can dominate that part in a cell.", "known_error": "These weren't checked against measurements, and defect levels in a quenched cell's gap can inflate them. In 99 chalcogenide cells the electronic constant was a median 6% above that of a method in VASP, and the static one 9%. In this cell, the program warned that the k-points may be too few for this response.", "electronic_dielectric_constant": 13.7, "static_dielectric_constant": 19.6, "mean_born_charges_e": {"As": -0.1, "Ge": 1.93, "Se": -1.73}}, "run_times": ["r²SCAN+rVV10 relaxation, perturbation theory with a field and Allen–Feldman sums in our DFT code (97 atoms): 837 s on 16 vCPUs (AMD EPYC)."]}